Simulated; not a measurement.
{"formula": "Mg5Au3Zn", "space_group": "P6_3/mcm", "property": "Bader charges", "method": {"name": "r²SCAN, with Bader's analysis of the density", "program": "our DFT code", "known_error": "In our tests on over 100 crystals, our DFT code's and VASP's mean charges of an element differed by 0.01 e in the median, and by about 0.3 e at most, in perchlorates, where our DFT code's match a calculation with all the electrons."}, "notes": ["A Bader charge is not an oxidation state: in a salt it's usually smaller, and in an alloy it also counts how the atoms share the space.", "Our own script averages the atoms' charges, and gives any maximum of the density on a bond between two like atoms of a non-metal or metalloid to those atoms.", "Electrons between the atoms, as in an electride, count as an atom's unless the density has a maximum there.", "The values leave out spin–orbit coupling."], "values": {"mean_charges_e": {"Mg": 1.57, "Au": -2.49, "Zn": -0.36}, "mean_basin_volumes_Å3": {"Mg": 6.1, "Au": 37.1, "Zn": 20.0}}, "structure": {"cell": {"a": 8.073, "c": 5.745}, "sites": [["Mg", "4d", "1/3", "2/3", 0], ["Mg", "6g", 0.3082, 0, 0.25], ["Au", "6g", 0.6432, 0, 0.25], ["Zn", "2b", 0, 0, 0]], "relaxed_in": "r²SCAN", "starting_structure": "a calculated one from the Alexandria database"}, "ground_state": {"method": "r²SCAN", "program": "our DFT code", "energy_above_hull_meV_per_atom": 36, "magnetic_order": "none"}, "run_times": {"this_property": ["Our DFT code, r²SCAN single point with Bader charges (18 atoms, 324 k-points): 60 s on 4 vCPUs (Intel Xeon)."]}}